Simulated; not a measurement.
{"material": "amorphous Al₀.₉Si₀.₁O₁.₅₅ on 4H-SiC", "family": "amorphous insulators on GaN and silicon carbide", "design": {"channel": "4H-SiC", "host": "Al", "guest": "Si", "share": 0.1, "nitrogen": 0}, "what": "one periodic stack of amorphous Al₀.₉Si₀.₁O₁.₅₅ and 4H-SiC(0001), with two interfaces", "formula": "Al40C120H24O80Si124", "method": "Quenched from the melt with the learned potential PET-MAD, and partly relaxed in r²SCAN with the channel's inner planes held. The barriers use this stack's line-up, HSE06 edges for the channel, and dielectric-dependent PBE0 edges for the vibrating glass. The channel is two mirrored halves, whose backs are capped with hydrogen and face each other across a gap.", "check_against_measurements": {"summary": "Barriers for holes were compared with 18 photoemission values from three groups, mostly of simple oxides on GaN. A change of insulator within one group's values was 0.63 eV off, against 1.03 eV for predicting no change, but among the metal oxides alone it was hardly better than predicting no change. Barriers for electrons failed the same check (1.6 eV off, no better than no change), and oxynitrides, the interface's own dipole and the other properties are unchecked.", "properties": {"barrier for holes": {"bar": "missed, with an error in a change of 0.63 eV, where 0.5 was allowed and predicting no change gives 1.03", "least_change_taken_as_resolved": "0.65 eV"}}, "failed": {"barrier for electrons": "an error in a change of 1.63 eV, against a bar of 0.50 and 1.60 for predicting no change"}}, "known_limit": "Against 12 measured cases on GaN and SiC, ten of this method's conduction edges were within about 0.8 eV, as often high as low. MgO's was about 3 eV too low, and that of an oxide of Al and Ti 1.5 eV too high. So a change in the barrier for electrons between insulators was no better than predicting none.", "caveats": ["By our own rule, a cell is partly crystallised if its cations' strongest Bragg peak is over half a perfect crystal's. Glassy ones have 0.15 to 0.4 of it, and some lie between.", "The hybrid's gaps of these glasses can miss those of real films by about 2 eV either way. Silica's is 9.9 eV against a measured 8.9 (Afanas'ev and Stesmans, 2000), and MgO's barriers on GaN are 2.3 eV for holes and 0.1 for electrons, against a measured 1.2 and 2.8 (Supardan and colleagues, 2019)."], "against_photoemission": "This very pair wasn't compared. In the check's Al₂O₃ on 4H-SiC, the insulator's conduction edge over the channel's valence edge is 0.82 eV below one group's measured value, and the barrier for holes is 0.71 eV above one group's measured value. This design may miss by another amount.", "quench_ps": 13.8, "partly_crystallised": false, "strongest_bragg_peak_of_the_cations": 0.288, "barriers_ev": {"electrons": 1.19, "holes": 3.175}, "r2scan_gap_at_one_k_point_ev": 2.583, "largest_force_left_ev_angstrom": 0.12, "structure_from_learned_potential": {"lattice_angstrom": [[9.228, 5.328, 0.0], [-9.228, 5.328, 0.0], [0.0, 0.0, 44.225]], "sites_fractional": [["Si", 0.0038, 0.5038, 0.62], ["Si", 0.1613, 0.8344, 0.6194], ["Si", 0.0002, 0.001, 0.62], ["Si", 0.1673, 0.3393, 0.617], ["Si", 0.332, 0.6731, 0.6217], ["Si", 0.3325, 0.175, 0.6195], ["Si", 0.5029, 0.5068, 0.6183], ["Si", 0.6734, 0.8502, 0.6195], ["Si", 0.5033, 0.0034, 0.6208], ["Si", 0.6629, 0.3381, 0.6209], ["Si", 0.8287, 0.6664, 0.6201], ["Si", 0.8412, 0.1776, 0.6191], ["C", 0.1673, 0.6714, 0.6056], ["C", 0.3334, 0.0042, 0.608], ["C", 0.1651, 0.1691, 0.6053], ["C", 0.3356, 0.5076, 0.6057], ["C", 0.4998, 0.8365, 0.6061], ["C", 0.499, 0.3378, 0.6045], ["C", 0.6682, 0.6757, 0.6062], ["C", 0.84, 0.0094, 0.6047], ["C", 0.6678, 0.1714, 0.6067], ["C", 0.8341, 0.5022, 0.6067], ["C", 0.9964, 0.8338, 0.6054], ["C", 0.0035, 0.3414, 0.6039], ["Si", 0.1667, 0.6672, 0.5629], ["Si", 0.3336, 0.0008, 0.5635], ["Si", 0.166, 0.1666, 0.5625], ["Si", 0.3339, 0.5019, 0.5627], ["Si", 0.4996, 0.8334, 0.5631], ["Si", 0.4997, 0.3337, 0.5624], ["Si", 0.6671, 0.6685, 0.5629], ["Si", 0.8348, 0.0016, 0.5625], ["Si", 0.6666, 0.1674, 0.5633], ["Si", 0.8336, 0.5002, 0.5633], ["Si", 0.9989, 0.8329, 0.5627], ["Si", 0.0003, 0.3347, 0.5619], ["C", 0.1667, 0.5, 0.5486], ["C", 0.3333, 0.8333, 0.5486], ["C", 0.1667, 1.0, 0.5486], ["C", 0.3333, 0.3333, 0.5486], ["C", 0.5, 0.6667, 0.5486], ["C", 0.5, 0.1667, 0.5486], ["C", 0.6667, 0.5, 0.5486], ["C", 0.8333, 0.8333, 0.5486], ["C", 0.6667, 1.0, 0.5486], ["C", 0.8333, 0.3333, 0.5486], ["C", 0.0, 0.6667, 0.5486], ["C", 0.0, 0.1667, 0.5486], ["Si", 0.1667, 0.5, 0.5058], ["Si", 0.3333, 0.8333, 0.5058], ["Si", 0.1667, 1.0, 0.5058], ["Si", 0.3333, 0.3333, 0.5058], ["Si", 0.5, 0.6667, 0.5058], ["Si", 0.5, 0.1667, 0.5058], ["Si", 0.6667, 0.5, 0.5058], ["Si", 0.8333, 0.8333, 0.5058], ["Si", 0.6667, 1.0, 0.5058], ["Si", 0.8333, 0.3333, 0.5058], ["Si", 0.0, 0.6667, 0.5058], ["Si", 0.0, 0.1667, 0.5058], ["C", 0.1667, 0.6667, 0.4915], ["C", 0.3333, 0.0, 0.4915], ["C", 0.1667, 0.1667, 0.4915], ["C", 0.3333, 0.5, 0.4915], ["C", 0.5, 0.8333, 0.4915], ["C", 0.5, 0.3333, 0.4915], ["C", 0.6667, 0.6667, 0.4915], ["C", 0.8333, 0.0, 0.4915], ["C", 0.6667, 0.1667, 0.4915], ["C", 0.8333, 0.5, 0.4915], ["C", 0.0, 0.8333, 0.4915], ["C", 0.0, 0.3333, 0.4915], ["Si", 0.1667, 0.6667, 0.4488], ["Si", 0.3333, 0.0, 0.4488], ["Si", 0.1667, 0.1667, 0.4488], ["Si", 0.3333, 0.5, 0.4488], ["Si", 0.5, 0.8333, 0.4488], ["Si", 0.5, 0.3333, 0.4488], ["Si", 0.6667, 0.6667, 0.4488], ["Si", 0.8333, 0.0, 0.4488], ["Si", 0.6667, 0.1667, 0.4488], ["Si", 0.8333, 0.5, 0.4488], ["Si", 0.0, 0.8333, 0.4488], ["Si", 0.0, 0.3333, 0.4488], ["C", 1.0, 0.5, 0.4347], ["C", 0.1667, 0.8333, 0.4347], ["C", 0.0, 0.0, 0.4347], ["C", 0.1667, 0.3333, 0.4347], ["C", 0.3333, 0.6667, 0.4347], ["C", 0.3333, 0.1667, 0.4347], ["C", 0.5, 0.5, 0.4347], ["C", 0.6667, 0.8333, 0.4347], ["C", 0.5, 1.0, 0.4347], ["C", 0.6667, 0.3333, 0.4347], ["C", 0.8333, 0.6667, 0.4347], ["C", 0.8333, 0.1667, 0.4347], ["Si", 1.0, 0.5, 0.3919], ["Si", 0.1667, 0.8333, 0.3919], ["Si", 0.0, 0.0, 0.3919], ["Si", 0.1667, 0.3333, 0.3919], ["Si", 0.3333, 0.6667, 0.3919], ["Si", 0.3333, 0.1667, 0.3919], ["Si", 0.5, 0.5, 0.3919], ["Si", 0.6667, 0.8333, 0.3919], ["Si", 0.5, 1.0, 0.3919], ["Si", 0.6667, 0.3333, 0.3919], ["Si", 0.8333, 0.6667, 0.3919], ["Si", 0.8333, 0.1667, 0.3919], ["C", 0.1667, 0.6667, 0.3777], ["C", 0.3333, 0.0, 0.3777], ["C", 0.1667, 0.1667, 0.3777], ["C", 0.3333, 0.5, 0.3777], ["C", 0.5, 0.8333, 0.3777], ["C", 0.5, 0.3333, 0.3777], ["C", 0.6667, 0.6667, 0.3777], ["C", 0.8333, 0.0, 0.3777], ["C", 0.6667, 0.1667, 0.3777], ["C", 0.8333, 0.5, 0.3777], ["C", 0.0, 0.8333, 0.3777], ["C", 0.0, 0.3333, 0.3777], ["H", 0.1667, 0.6667, 0.3535], ["H", 0.3333, 0.0, 0.3535], ["H", 0.1667, 0.1667, 0.3535], ["H", 0.3333, 0.5, 0.3535], ["H", 0.5, 0.8333, 0.3535], ["H", 0.5, 0.3333, 0.3535], ["H", 0.6667, 0.6667, 0.3535], ["H", 0.8333, 0.0, 0.3535], ["H", 0.6667, 0.1667, 0.3535], ["H", 0.8333, 0.5, 0.3535], ["H", 0.0, 0.8333, 0.3535], ["H", 0.0, 0.3333, 0.3535], ["Si", 0.9981, 0.4998, 0.9987], ["Si", 0.1646, 0.8349, 0.0002], ["Si", 0.0055, 0.0028, 0.9997], ["Si", 0.1693, 0.3366, 0.0001], ["Si", 0.335, 0.6768, 0.9978], ["Si", 0.3414, 0.1648, 0.001], ["Si", 0.499, 0.4983, 0.9979], ["Si", 0.6699, 0.8382, 0.9993], ["Si", 0.5035, 0.9989, 0.0009], ["Si", 0.668, 0.3295, 0.0007], ["Si", 0.8216, 0.6578, 0.9985], ["Si", 0.8379, 0.1662, 0.0007], ["C", 0.1649, 0.6673, 0.0132], ["C", 0.3348, 0.997, 0.0152], ["C", 0.1728, 0.1698, 0.0138], ["C", 0.3348, 0.5049, 0.0117], ["C", 0.5018, 0.834, 0.0145], ["C", 0.5032, 0.3353, 0.0142], ["C", 0.6619, 0.6662, 0.0134], ["C", 0.8388, 0.001, 0.0146], ["C", 0.6697, 0.1655, 0.0145], ["C", 0.8329, 0.4982, 0.014], ["C", 0.995, 0.8303, 0.0125], ["C", 0.0031, 0.3359, 0.0139], ["Si", 0.1663, 0.6667, 0.0564], ["Si", 0.3336, 0.9991, 0.0574], ["Si", 0.1676, 0.1673, 0.0569], ["Si", 0.3341, 0.5014, 0.0561], ["Si", 0.5, 0.8331, 0.0569], ["Si", 0.5007, 0.3343, 0.0569], ["Si", 0.6654, 0.6664, 0.0563], ["Si", 0.8344, 0.9998, 0.057], ["Si", 0.6672, 0.1664, 0.0572], ["Si", 0.8335, 0.4999, 0.0567], ["Si", 0.9984, 0.8325, 0.0563], ["Si", 0.0007, 0.3341, 0.0569], ["C", 0.1667, 0.5, 0.071], ["C", 0.3333, 0.8333, 0.071], ["C", 0.1667, 1.0, 0.071], ["C", 0.3333, 0.3333, 0.071], ["C", 0.5, 0.6667, 0.071], ["C", 0.5, 0.1667, 0.071], ["C", 0.6667, 0.5, 0.071], ["C", 0.8333, 0.8333, 0.071], ["C", 0.6667, 1.0, 0.071], ["C", 0.8333, 0.3333, 0.071], ["C", 0.0, 0.6667, 0.071], ["C", 0.0, 0.1667, 0.071], ["Si", 0.1667, 0.5, 0.1139], ["Si", 0.3333, 0.8333, 0.1139], ["Si", 0.1667, 1.0, 0.1139], ["Si", 0.3333, 0.3333, 0.1139], ["Si", 0.5, 0.6667, 0.1139], ["Si", 0.5, 0.1667, 0.1139], ["Si", 0.6667, 0.5, 0.1139], ["Si", 0.8333, 0.8333, 0.1139], ["Si", 0.6667, 1.0, 0.1139], ["Si", 0.8333, 0.3333, 0.1139], ["Si", 0.0, 0.6667, 0.1139], ["Si", 0.0, 0.1667, 0.1139], ["C", 0.1667, 0.6667, 0.1281], ["C", 0.3333, 0.0, 0.1281], ["C", 0.1667, 0.1667, 0.1281], ["C", 0.3333, 0.5, 0.1281], ["C", 0.5, 0.8333, 0.1281], ["C", 0.5, 0.3333, 0.1281], ["C", 0.6667, 0.6667, 0.1281], ["C", 0.8333, 0.0, 0.1281], ["C", 0.6667, 0.1667, 0.1281], ["C", 0.8333, 0.5, 0.1281], ["C", 0.0, 0.8333, 0.1281], ["C", 0.0, 0.3333, 0.1281], ["Si", 0.1667, 0.6667, 0.1708], ["Si", 0.3333, 0.0, 0.1708], ["Si", 0.1667, 0.1667, 0.1708], ["Si", 0.3333, 0.5, 0.1708], ["Si", 0.5, 0.8333, 0.1708], ["Si", 0.5, 0.3333, 0.1708], ["Si", 0.6667, 0.6667, 0.1708], ["Si", 0.8333, 0.0, 0.1708], ["Si", 0.6667, 0.1667, 0.1708], ["Si", 0.8333, 0.5, 0.1708], ["Si", 0.0, 0.8333, 0.1708], ["Si", 0.0, 0.3333, 0.1708], ["C", 1.0, 0.5, 0.1849], ["C", 0.1667, 0.8333, 0.1849], ["C", 0.0, 0.0, 0.1849], ["C", 0.1667, 0.3333, 0.1849], ["C", 0.3333, 0.6667, 0.1849], ["C", 0.3333, 0.1667, 0.1849], ["C", 0.5, 0.5, 0.1849], ["C", 0.6667, 0.8333, 0.1849], ["C", 0.5, 1.0, 0.1849], ["C", 0.6667, 0.3333, 0.1849], ["C", 0.8333, 0.6667, 0.1849], ["C", 0.8333, 0.1667, 0.1849], ["Si", 1.0, 0.5, 0.2277], ["Si", 0.1667, 0.8333, 0.2277], ["Si", 0.0, 0.0, 0.2277], ["Si", 0.1667, 0.3333, 0.2277], ["Si", 0.3333, 0.6667, 0.2277], ["Si", 0.3333, 0.1667, 0.2277], ["Si", 0.5, 0.5, 0.2277], ["Si", 0.6667, 0.8333, 0.2277], ["Si", 0.5, 1.0, 0.2277], ["Si", 0.6667, 0.3333, 0.2277], ["Si", 0.8333, 0.6667, 0.2277], ["Si", 0.8333, 0.1667, 0.2277], ["C", 0.1667, 0.6667, 0.242], ["C", 0.3333, 0.0, 0.242], ["C", 0.1667, 0.1667, 0.242], ["C", 0.3333, 0.5, 0.242], ["C", 0.5, 0.8333, 0.242], ["C", 0.5, 0.3333, 0.242], ["C", 0.6667, 0.6667, 0.242], ["C", 0.8333, 0.0, 0.242], ["C", 0.6667, 0.1667, 0.242], ["C", 0.8333, 0.5, 0.242], ["C", 0.0, 0.8333, 0.242], ["C", 0.0, 0.3333, 0.242], ["H", 0.1667, 0.6667, 0.2662], ["H", 0.3333, 0.0, 0.2662], ["H", 0.1667, 0.1667, 0.2662], ["H", 0.3333, 0.5, 0.2662], ["H", 0.5, 0.8333, 0.2662], ["H", 0.5, 0.3333, 0.2662], ["H", 0.6667, 0.6667, 0.2662], ["H", 0.8333, 0.0, 0.2662], ["H", 0.6667, 0.1667, 0.2662], ["H", 0.8333, 0.5, 0.2662], ["H", 0.0, 0.8333, 0.2662], ["H", 0.0, 0.3333, 0.2662], ["O", 0.7113, 0.8787, 0.7583], ["O", 0.8717, 0.5557, 0.76], ["O", 0.465, 0.9296, 0.7583], ["Al", 0.9565, 0.9815, 0.8924], ["O", 0.6726, 0.4536, 0.8116], ["Al", 0.868, 0.672, 0.8878], ["O", 0.3073, 0.1149, 0.8687], ["O", 0.8683, 0.2026, 0.655], ["O", 0.019, 0.4224, 0.7155], ["O", 0.9352, 0.2043, 0.7594], ["Al", 0.0112, 0.3335, 0.6775], ["O", 0.0271, 0.9883, 0.8531], ["O", 0.3568, 0.148, 0.9647], ["O", 0.9492, 0.3699, 0.9059], ["O", 0.63, 0.5952, 0.7133], ["Al", 0.3063, 0.9218, 0.7402], ["O", 0.6555, 0.2499, 0.7602], ["O", 0.1716, 0.3485, 0.6544], ["O", 0.3346, 0.7055, 0.9615], ["O", 0.5056, 0.4035, 0.7632], ["O", 0.2541, 0.6328, 0.8508], ["O", 0.4168, 0.7187, 0.799], ["O", 0.0481, 0.2112, 0.7014], ["Al", 0.096, 0.1564, 0.8291], ["O", 0.8558, 0.1658, 0.9643], ["O", 0.9391, 0.1189, 0.9095], ["O", 0.8072, 0.8044, 0.8907], ["Al", 0.3223, 0.3782, 0.9368], ["Al", 0.3892, 0.6858, 0.7066], ["Al", 0.3938, 0.283, 0.8893], ["Al", 0.1366, 0.7067, 0.84], ["Al", 0.0229, 0.0409, 0.6959], ["O", 0.6454, 0.3506, 0.6567], ["Al", 0.0783, 0.304, 0.7368], ["O", 0.6612, 0.1165, 0.9178], ["Al", 0.1659, 0.9304, 0.8736], ["O", 0.2532, 0.175, 0.8096], ["O", 0.7255, 0.244, 0.8589], ["Al", 0.6362, 0.2057, 0.7198], ["Al", 0.0014, 0.1679, 0.9464], ["O", 0.1389, 0.6529, 0.916], ["O", 0.8492, 0.5455, 0.9169], ["O", 0.3149, 0.6805, 0.659], ["O", 0.5154, 0.129, 0.8208], ["Si", 0.0075, 0.701, 0.7806], ["Al", 0.9116, 0.5099, 0.7226], ["Al", 0.6204, 0.946, 0.9371], ["Al", 0.4368, 0.4741, 0.733], ["Al", 0.1567, 0.6842, 0.6791], ["O", 0.4307, 0.3354, 0.7025], ["Al", 0.5193, 0.8038, 0.7677], ["O", 0.2477, 0.3234, 0.7509], ["O", 0.9976, 0.6662, 0.7005], ["O", 0.5285, 0.8693, 0.8484], ["Al", 0.5339, 0.0907, 0.7814], ["O", 0.7084, 0.1063, 0.7027], ["O", 0.2808, 0.7672, 0.7107], ["Al", 0.663, 0.3618, 0.8476], ["O", 0.0281, 0.5023, 0.6577], ["O", 0.3414, 0.9774, 0.9204], ["O", 0.4471, 0.0847, 0.7123], ["Al", 0.6765, 0.4625, 0.9406], ["O", 0.3616, 0.0895, 0.7676], ["O", 0.6771, 0.8615, 0.9634], ["Al", 0.3346, 0.3846, 0.6744], ["O", 0.5158, 0.9969, 0.658], ["O", 0.5157, 0.0033, 0.9634], ["O", 0.1437, 0.3129, 0.8482], ["Al", 0.3446, 0.1441, 0.6938], ["Al", 0.3402, 0.0909, 0.8304], ["Al", 0.6969, 0.7824, 0.722], ["O", 0.777, 0.0435, 0.8643], ["O", 0.7445, 0.5447, 0.8631], ["Al", 0.8886, 0.8709, 0.823], ["O", 0.5709, 0.8307, 0.9065], ["Al", 0.8219, 0.0524, 0.7785], ["O", 0.052, 0.6259, 0.807], ["O", 0.878, 0.8663, 0.7065], ["O", 0.9307, 0.7824, 0.7962], ["Al", 0.6377, 0.4727, 0.6842], ["O", 0.3474, 0.4415, 0.8983], ["O", 0.4483, 0.5801, 0.8451], ["O", 0.7107, 0.7607, 0.8369], ["O", 0.2553, 0.2035, 0.9205], ["O", 0.4948, 0.3633, 0.8544], ["O", 0.4574, 0.6549, 0.7431], ["Si", 0.6308, 0.9743, 0.679], ["O", 0.0021, 0.9776, 0.6572], ["Al", 0.814, 0.1945, 0.8925], ["O", 0.7773, 0.6194, 0.9635], ["Al", 0.6679, 0.8504, 0.8739], ["O", 0.1714, 0.024, 0.7069], ["Al", 0.6112, 0.5583, 0.84], ["O", 0.5716, 0.8297, 0.7015], ["O", 0.3215, 0.1948, 0.6564], ["Al", 0.2669, 0.796, 0.9382], ["Si", 0.9864, 0.5129, 0.925], ["O", 0.5022, 0.5021, 0.6557], ["O", 0.935, 0.0429, 0.8068], ["O", 0.8137, 0.6585, 0.6577], ["O", 0.6577, 0.3145, 0.9633], ["Al", 0.6801, 0.4241, 0.7727], ["Al", 0.2068, 0.0274, 0.939], ["O", 0.2431, 0.8998, 0.8378], ["Al", 0.9626, 0.7896, 0.6797], ["O", 0.3216, 0.4971, 0.7021], ["Al", 0.6504, 0.068, 0.8388], ["O", 0.543, 0.3155, 0.915], ["O", 0.0358, 0.0304, 0.9621], ["O", 0.133, 0.8141, 0.6567], ["O", 0.6784, 0.0534, 0.7988], ["O", 0.0354, 0.7354, 0.8685], ["O", 0.1372, 0.7993, 0.7581], ["O", 0.167, 0.8514, 0.963], ["O", 0.0794, 0.9344, 0.9081], ["O", 0.4829, 0.4711, 0.9598], ["Al", 0.3316, 0.239, 0.7722], ["O", 0.1655, 0.331, 0.961], ["Al", 0.2731, 0.4691, 0.8649], ["Al", 0.5216, 0.1474, 0.9366], ["Si", 0.4181, 0.7125, 0.8342], ["O", 0.6977, 0.9038, 0.6549], ["O", 0.7284, 0.3978, 0.7104], ["O", 0.9877, 0.4929, 0.9618]]}, "structure_after_r2scan": {"lattice_angstrom": [[9.228, 5.328, 0.0], [-9.228, 5.328, 0.0], [0.0, 0.0, 44.225]], "sites_fractional": [["Si", 0.0025, 0.4994, 0.6202], ["Si", 0.1601, 0.8303, 0.6198], ["Si", 0.9985, 0.9962, 0.6201], ["Si", 0.1655, 0.3344, 0.6174], ["Si", 0.3306, 0.6691, 0.6219], ["Si", 0.3314, 0.1704, 0.6198], ["Si", 0.5009, 0.502, 0.6187], ["Si", 0.6714, 0.8452, 0.6196], ["Si", 0.5022, 0.9993, 0.6211], ["Si", 0.6618, 0.3337, 0.6211], ["Si", 0.827, 0.662, 0.6203], ["Si", 0.8392, 0.1727, 0.6195], ["C", 0.166, 0.6678, 0.6058], ["C", 0.3324, 0.0, 0.6082], ["C", 0.1638, 0.1649, 0.6055], ["C", 0.3338, 0.5031, 0.606], ["C", 0.4984, 0.8326, 0.6062], ["C", 0.4979, 0.3338, 0.6047], ["C", 0.6662, 0.6711, 0.6064], ["C", 0.8382, 0.0048, 0.6049], ["C", 0.6665, 0.1675, 0.6068], ["C", 0.833, 0.4983, 0.6068], ["C", 0.9954, 0.8296, 0.6055], ["C", 0.0019, 0.3367, 0.6041], ["Si", 0.1666, 0.6669, 0.563], ["Si", 0.3336, 0.0005, 0.5636], ["Si", 0.1658, 0.1663, 0.5627], ["Si", 0.3339, 0.5017, 0.5629], ["Si", 0.4995, 0.833, 0.5632], ["Si", 0.4996, 0.3334, 0.5626], ["Si", 0.6669, 0.6683, 0.5631], ["Si", 0.8348, 0.0014, 0.5627], ["Si", 0.6666, 0.1672, 0.5635], ["Si", 0.8337, 0.4999, 0.5634], ["Si", 0.9987, 0.8325, 0.5629], ["Si", 0.0002, 0.3343, 0.5622], ["C", 0.1667, 0.5, 0.5486], ["C", 0.3333, 0.8333, 0.5486], ["C", 0.1667, 1.0, 0.5486], ["C", 0.3333, 0.3333, 0.5486], ["C", 0.5, 0.6667, 0.5486], ["C", 0.5, 0.1667, 0.5486], ["C", 0.6667, 0.5, 0.5486], ["C", 0.8333, 0.8333, 0.5486], ["C", 0.6667, 1.0, 0.5486], ["C", 0.8333, 0.3333, 0.5486], ["C", 0.0, 0.6667, 0.5486], ["C", 0.0, 0.1667, 0.5486], ["Si", 0.1667, 0.5, 0.5058], ["Si", 0.3333, 0.8333, 0.5058], ["Si", 0.1667, 1.0, 0.5058], ["Si", 0.3333, 0.3333, 0.5058], ["Si", 0.5, 0.6667, 0.5058], ["Si", 0.5, 0.1667, 0.5058], ["Si", 0.6667, 0.5, 0.5058], ["Si", 0.8333, 0.8333, 0.5058], ["Si", 0.6667, 1.0, 0.5058], ["Si", 0.8333, 0.3333, 0.5058], ["Si", 0.0, 0.6667, 0.5058], ["Si", 0.0, 0.1667, 0.5058], ["C", 0.1667, 0.6667, 0.4915], ["C", 0.3333, 0.0, 0.4915], ["C", 0.1667, 0.1667, 0.4915], ["C", 0.3333, 0.5, 0.4915], ["C", 0.5, 0.8333, 0.4915], ["C", 0.5, 0.3333, 0.4915], ["C", 0.6667, 0.6667, 0.4915], ["C", 0.8333, 0.0, 0.4915], ["C", 0.6667, 0.1667, 0.4915], ["C", 0.8333, 0.5, 0.4915], ["C", 0.0, 0.8333, 0.4915], ["C", 0.0, 0.3333, 0.4915], ["Si", 0.1667, 0.6667, 0.4488], ["Si", 0.3333, 0.0, 0.4488], ["Si", 0.1667, 0.1667, 0.4488], ["Si", 0.3333, 0.5, 0.4488], ["Si", 0.5, 0.8333, 0.4488], ["Si", 0.5, 0.3333, 0.4488], ["Si", 0.6667, 0.6667, 0.4488], ["Si", 0.8333, 0.0, 0.4488], ["Si", 0.6667, 0.1667, 0.4488], ["Si", 0.8333, 0.5, 0.4488], ["Si", 0.0, 0.8333, 0.4488], ["Si", 0.0, 0.3333, 0.4488], ["C", 1.0, 0.5, 0.4347], ["C", 0.1667, 0.8333, 0.4347], ["C", 0.0, 0.0, 0.4347], ["C", 0.1667, 0.3333, 0.4347], ["C", 0.3333, 0.6667, 0.4347], ["C", 0.3333, 0.1667, 0.4347], ["C", 0.5, 0.5, 0.4347], ["C", 0.6667, 0.8333, 0.4347], ["C", 0.5, 1.0, 0.4347], ["C", 0.6667, 0.3333, 0.4347], ["C", 0.8333, 0.6667, 0.4347], ["C", 0.8333, 0.1667, 0.4347], ["Si", 1.0, 0.5, 0.3919], ["Si", 0.1667, 0.8333, 0.3919], ["Si", 0.0, 0.0, 0.3919], ["Si", 0.1667, 0.3333, 0.3919], ["Si", 0.3333, 0.6667, 0.3919], ["Si", 0.3333, 0.1667, 0.3919], ["Si", 0.5, 0.5, 0.3919], ["Si", 0.6667, 0.8333, 0.3919], ["Si", 0.5, 1.0, 0.3919], ["Si", 0.6667, 0.3333, 0.3919], ["Si", 0.8333, 0.6667, 0.3919], ["Si", 0.8333, 0.1667, 0.3919], ["C", 0.1667, 0.6667, 0.3777], ["C", 0.3333, 0.0, 0.3777], ["C", 0.1667, 0.1667, 0.3777], ["C", 0.3333, 0.5, 0.3777], ["C", 0.5, 0.8333, 0.3777], ["C", 0.5, 0.3333, 0.3777], ["C", 0.6667, 0.6667, 0.3777], ["C", 0.8333, 0.0, 0.3777], ["C", 0.6667, 0.1667, 0.3777], ["C", 0.8333, 0.5, 0.3777], ["C", 0.0, 0.8333, 0.3777], ["C", 0.0, 0.3333, 0.3777], ["H", 0.1667, 0.6667, 0.3535], ["H", 0.3333, 0.0, 0.3535], ["H", 0.1667, 0.1667, 0.3535], ["H", 0.3333, 0.5, 0.3535], ["H", 0.5, 0.8333, 0.3535], ["H", 0.5, 0.3333, 0.3535], ["H", 0.6667, 0.6667, 0.3535], ["H", 0.8333, 0.0, 0.3535], ["H", 0.6667, 0.1667, 0.3535], ["H", 0.8333, 0.5, 0.3535], ["H", 0.0, 0.8333, 0.3535], ["H", 0.0, 0.3333, 0.3535], ["Si", 0.9961, 0.496, 0.999], ["Si", 0.1627, 0.8307, 0.0004], ["Si", 0.003, 0.9984, 0.0], ["Si", 0.1668, 0.3325, 0.0002], ["Si", 0.3329, 0.6726, 0.998], ["Si", 0.3386, 0.1608, 0.0009], ["Si", 0.497, 0.4941, 0.9981], ["Si", 0.6676, 0.8341, 0.9994], ["Si", 0.5013, 0.9949, 0.001], ["Si", 0.6657, 0.3255, 0.0009], ["Si", 0.8198, 0.6537, 0.9984], ["Si", 0.8358, 0.1627, 0.0007], ["C", 0.163, 0.6634, 0.0133], ["C", 0.3328, 0.9937, 0.0152], ["C", 0.1706, 0.1662, 0.0138], ["C", 0.3327, 0.5008, 0.0117], ["C", 0.5, 0.8303, 0.0146], ["C", 0.5008, 0.331, 0.0142], ["C", 0.6606, 0.6628, 0.0133], ["C", 0.8364, 0.9975, 0.0147], ["C", 0.6677, 0.1619, 0.0145], ["C", 0.8311, 0.4945, 0.014], ["C", 0.993, 0.8262, 0.0126], ["C", 0.0011, 0.3325, 0.0139], ["Si", 0.1661, 0.6664, 0.0564], ["Si", 0.3335, 0.9988, 0.0572], ["Si", 0.1676, 0.1671, 0.0568], ["Si", 0.3339, 0.5012, 0.056], ["Si", 0.4998, 0.8328, 0.0568], ["Si", 0.5005, 0.3338, 0.0568], ["Si", 0.6652, 0.6662, 0.0562], ["Si", 0.8341, 0.9995, 0.0569], ["Si", 0.6671, 0.1661, 0.0571], ["Si", 0.8333, 0.4995, 0.0566], ["Si", 0.998, 0.832, 0.0562], ["Si", 0.0005, 0.3338, 0.0568], ["C", 0.1667, 0.5, 0.071], ["C", 0.3333, 0.8333, 0.071], ["C", 0.1667, 1.0, 0.071], ["C", 0.3333, 0.3333, 0.071], ["C", 0.5, 0.6667, 0.071], ["C", 0.5, 0.1667, 0.071], ["C", 0.6667, 0.5, 0.071], ["C", 0.8333, 0.8333, 0.071], ["C", 0.6667, 1.0, 0.071], ["C", 0.8333, 0.3333, 0.071], ["C", 0.0, 0.6667, 0.071], ["C", 0.0, 0.1667, 0.071], ["Si", 0.1667, 0.5, 0.1139], ["Si", 0.3333, 0.8333, 0.1139], ["Si", 0.1667, 1.0, 0.1139], ["Si", 0.3333, 0.3333, 0.1139], ["Si", 0.5, 0.6667, 0.1139], ["Si", 0.5, 0.1667, 0.1139], ["Si", 0.6667, 0.5, 0.1139], ["Si", 0.8333, 0.8333, 0.1139], ["Si", 0.6667, 1.0, 0.1139], ["Si", 0.8333, 0.3333, 0.1139], ["Si", 0.0, 0.6667, 0.1139], ["Si", 0.0, 0.1667, 0.1139], ["C", 0.1667, 0.6667, 0.1281], ["C", 0.3333, 0.0, 0.1281], ["C", 0.1667, 0.1667, 0.1281], ["C", 0.3333, 0.5, 0.1281], ["C", 0.5, 0.8333, 0.1281], ["C", 0.5, 0.3333, 0.1281], ["C", 0.6667, 0.6667, 0.1281], ["C", 0.8333, 0.0, 0.1281], ["C", 0.6667, 0.1667, 0.1281], ["C", 0.8333, 0.5, 0.1281], ["C", 0.0, 0.8333, 0.1281], ["C", 0.0, 0.3333, 0.1281], ["Si", 0.1667, 0.6667, 0.1708], ["Si", 0.3333, 0.0, 0.1708], ["Si", 0.1667, 0.1667, 0.1708], ["Si", 0.3333, 0.5, 0.1708], ["Si", 0.5, 0.8333, 0.1708], ["Si", 0.5, 0.3333, 0.1708], ["Si", 0.6667, 0.6667, 0.1708], ["Si", 0.8333, 0.0, 0.1708], ["Si", 0.6667, 0.1667, 0.1708], ["Si", 0.8333, 0.5, 0.1708], ["Si", 0.0, 0.8333, 0.1708], ["Si", 0.0, 0.3333, 0.1708], ["C", 1.0, 0.5, 0.1849], ["C", 0.1667, 0.8333, 0.1849], ["C", 0.0, 0.0, 0.1849], ["C", 0.1667, 0.3333, 0.1849], ["C", 0.3333, 0.6667, 0.1849], ["C", 0.3333, 0.1667, 0.1849], ["C", 0.5, 0.5, 0.1849], ["C", 0.6667, 0.8333, 0.1849], ["C", 0.5, 1.0, 0.1849], ["C", 0.6667, 0.3333, 0.1849], ["C", 0.8333, 0.6667, 0.1849], ["C", 0.8333, 0.1667, 0.1849], ["Si", 1.0, 0.5, 0.2277], ["Si", 0.1667, 0.8333, 0.2277], ["Si", 0.0, 0.0, 0.2277], ["Si", 0.1667, 0.3333, 0.2277], ["Si", 0.3333, 0.6667, 0.2277], ["Si", 0.3333, 0.1667, 0.2277], ["Si", 0.5, 0.5, 0.2277], ["Si", 0.6667, 0.8333, 0.2277], ["Si", 0.5, 1.0, 0.2277], ["Si", 0.6667, 0.3333, 0.2277], ["Si", 0.8333, 0.6667, 0.2277], ["Si", 0.8333, 0.1667, 0.2277], ["C", 0.1667, 0.6667, 0.242], ["C", 0.3333, 0.0, 0.242], ["C", 0.1667, 0.1667, 0.242], ["C", 0.3333, 0.5, 0.242], ["C", 0.5, 0.8333, 0.242], ["C", 0.5, 0.3333, 0.242], ["C", 0.6667, 0.6667, 0.242], ["C", 0.8333, 0.0, 0.242], ["C", 0.6667, 0.1667, 0.242], ["C", 0.8333, 0.5, 0.242], ["C", 0.0, 0.8333, 0.242], ["C", 0.0, 0.3333, 0.242], ["H", 0.1667, 0.6667, 0.2662], ["H", 0.3333, 0.0, 0.2662], ["H", 0.1667, 0.1667, 0.2662], ["H", 0.3333, 0.5, 0.2662], ["H", 0.5, 0.8333, 0.2662], ["H", 0.5, 0.3333, 0.2662], ["H", 0.6667, 0.6667, 0.2662], ["H", 0.8333, 0.0, 0.2662], ["H", 0.6667, 0.1667, 0.2662], ["H", 0.8333, 0.5, 0.2662], ["H", 0.0, 0.8333, 0.2662], ["H", 0.0, 0.3333, 0.2662], ["O", 0.7064, 0.8673, 0.7584], ["O", 0.8678, 0.5443, 0.7603], ["O", 0.4599, 0.9181, 0.7588], ["Al", 0.952, 0.9714, 0.8926], ["O", 0.6693, 0.4436, 0.8116], ["Al", 0.8633, 0.662, 0.888], ["O", 0.3016, 0.1041, 0.8687], ["O", 0.8651, 0.1954, 0.6555], ["O", 0.015, 0.4133, 0.7158], ["O", 0.9311, 0.1935, 0.7599], ["Al", 0.0086, 0.3262, 0.6777], ["O", 0.0219, 0.9765, 0.8534], ["O", 0.3527, 0.1415, 0.9646], ["O", 0.9447, 0.3605, 0.9064], ["O", 0.6258, 0.5855, 0.7136], ["Al", 0.3023, 0.9115, 0.7406], ["O", 0.6506, 0.2383, 0.7605], ["O", 0.1694, 0.3415, 0.6549], ["O", 0.3308, 0.6998, 0.9617], ["O", 0.5014, 0.3922, 0.7633], ["O", 0.2501, 0.6223, 0.8512], ["O", 0.4121, 0.7078, 0.7993], ["O", 0.0439, 0.2028, 0.7018], ["Al", 0.0909, 0.1448, 0.8294], ["O", 0.8538, 0.1604, 0.9643], ["O", 0.9352, 0.1094, 0.9097], ["O", 0.8026, 0.7945, 0.891], ["Al", 0.319, 0.3697, 0.937], ["Al", 0.3849, 0.6761, 0.7067], ["Al", 0.3889, 0.2723, 0.8893], ["Al", 0.1322, 0.6956, 0.8403], ["Al", 0.0188, 0.0326, 0.696], ["O", 0.6432, 0.3435, 0.6569], ["Al", 0.0738, 0.2947, 0.7372], ["O", 0.6563, 0.1077, 0.9178], ["Al", 0.1616, 0.9196, 0.8739], ["O", 0.2481, 0.1639, 0.8098], ["O", 0.7214, 0.2341, 0.8591], ["Al", 0.6314, 0.1961, 0.7201], ["Al", 0.9982, 0.1605, 0.9464], ["O", 0.1345, 0.6442, 0.9162], ["O", 0.845, 0.5366, 0.9172], ["O", 0.3129, 0.6748, 0.6592], ["O", 0.5101, 0.117, 0.8212], ["Si", 0.0036, 0.6891, 0.7809], ["Al", 0.9079, 0.501, 0.7226], ["Al", 0.6147, 0.937, 0.9372], ["Al", 0.4328, 0.4637, 0.7333], ["Al", 0.1538, 0.6772, 0.6792], ["O", 0.4274, 0.3262, 0.7028], ["Al", 0.5144, 0.7924, 0.768], ["O", 0.2431, 0.3128, 0.7512], ["O", 0.9941, 0.658, 0.7007], ["O", 0.5237, 0.8591, 0.8487], ["Al", 0.529, 0.0792, 0.7818], ["O", 0.7032, 0.0958, 0.7034], ["O", 0.276, 0.7568, 0.7112], ["Al", 0.659, 0.352, 0.8477], ["O", 0.0269, 0.4956, 0.6579], ["O", 0.3376, 0.9701, 0.9206], ["O", 0.4424, 0.075, 0.7128], ["Al", 0.6719, 0.4549, 0.9409], ["O", 0.3567, 0.0783, 0.7681], ["O", 0.6732, 0.8549, 0.9635], ["Al", 0.3322, 0.3763, 0.6746], ["O", 0.5128, 0.9901, 0.6583], ["O", 0.5121, 0.9966, 0.9635], ["O", 0.1395, 0.3014, 0.8485], ["Al", 0.3408, 0.1348, 0.6941], ["Al", 0.3351, 0.0797, 0.8305], ["Al", 0.6928, 0.7728, 0.722], ["O", 0.7725, 0.0333, 0.8646], ["O", 0.7395, 0.5343, 0.8635], ["Al", 0.8837, 0.8585, 0.8233], ["O", 0.5656, 0.8211, 0.9066], ["Al", 0.8176, 0.0409, 0.7788], ["O", 0.0489, 0.614, 0.8072], ["O", 0.8739, 0.8577, 0.7066], ["O", 0.9264, 0.7699, 0.7966], ["Al", 0.6346, 0.4645, 0.6843], ["O", 0.3437, 0.4316, 0.8984], ["O", 0.4447, 0.5701, 0.8455], ["O", 0.7056, 0.7492, 0.8371], ["O", 0.2503, 0.1952, 0.9205], ["O", 0.4906, 0.3528, 0.8546], ["O", 0.4534, 0.6441, 0.7433], ["Si", 0.6263, 0.9654, 0.6793], ["O", 0.9987, 0.9701, 0.6573], ["Al", 0.8098, 0.185, 0.8926], ["O", 0.774, 0.6124, 0.9634], ["Al", 0.6631, 0.8399, 0.8741], ["O", 0.167, 0.0157, 0.7072], ["Al", 0.6069, 0.5472, 0.84], ["O", 0.5672, 0.8205, 0.7017], ["O", 0.3198, 0.1875, 0.6568], ["Al", 0.2624, 0.7885, 0.9383], ["Si", 0.9821, 0.5042, 0.9253], ["O", 0.4993, 0.4951, 0.6561], ["O", 0.9304, 0.0305, 0.8072], ["O", 0.811, 0.6518, 0.6579], ["O", 0.6539, 0.3075, 0.9635], ["Al", 0.6759, 0.4127, 0.7728], ["Al", 0.2024, 0.0196, 0.9392], ["O", 0.2382, 0.8887, 0.838], ["Al", 0.9596, 0.7818, 0.6798], ["O", 0.3186, 0.4877, 0.7024], ["Al", 0.6461, 0.0578, 0.8391], ["O", 0.5383, 0.3077, 0.9152], ["O", 0.0325, 0.0239, 0.9624], ["O", 0.1303, 0.8074, 0.657], ["O", 0.6739, 0.0417, 0.7991], ["O", 0.0305, 0.7248, 0.8687], ["O", 0.1335, 0.7886, 0.7585], ["O", 0.1634, 0.8447, 0.9631], ["O", 0.0753, 0.9251, 0.9083], ["O", 0.4787, 0.4621, 0.9602], ["Al", 0.3268, 0.228, 0.7724], ["O", 0.1622, 0.3239, 0.961], ["Al", 0.2692, 0.4583, 0.865], ["Al", 0.5179, 0.1401, 0.9367], ["Si", 0.4139, 0.7021, 0.8345], ["O", 0.6936, 0.8957, 0.6552], ["O", 0.7239, 0.3888, 0.7108], ["O", 0.9843, 0.4862, 0.9621]]}, "definitions": "The barrier for holes is the channel's valence edge less the insulator's, and that for electrons is the insulator's conduction edge less the channel's. By our own rule, the glass's valence edge passes over one filled level for every 20 anions, which in oxides usually puts it 0.2 to 0.7 eV under the highest, and with nitrogen can put it further. Its conduction edge passes over up to as many empty levels that are spread over fewer than ten atoms.", "run_times": ["r²SCAN and HSE06 on the channel's crystal (8 atoms): 8 s on 16 vCPUs (Intel Xeon).", "melt, quench and vibrations of the glass with PET-MAD, 6 runs (125 atoms): 2,697 to 4,099 s each on 4 vCPUs (AMD EPYC).", "r²SCAN relaxation of the glass in the DFT code, 6 runs (125 atoms): 99 to 333 s each on 16 vCPUs (AMD EPYC, Intel Xeon).", "levels of the glass in the DFT code, once with HSE06 and twice with dielectric-dependent PBE0, 6 runs (125 atoms): 133 to 356 s each on 16 vCPUs (AMD EPYC, Intel Xeon).", "melt and quench of the insulator on the channel with PET-MAD, 10 runs (292 atoms): 737 to 6,252 s each on 16 vCPUs (AMD EPYC, Intel Xeon).", "r²SCAN relaxation of the stack in the DFT code, 10 runs (388 atoms): 120 to 407 s each on 16 vCPUs (AMD EPYC, Intel Xeon)."]}